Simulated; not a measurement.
{"formula": "TbPO4", "space_group": "I4_1/amd", "property": "the thermal expansion, the Grüneisen parameter, and the volume and bulk modulus when warm", "method": {"name": "quasi-harmonic phonons, starting from the crystal as relaxed in r²SCAN", "program": "The DFT code; the learned potential PET-OMat", "settings": {"functional": "PBEsol", "axes": false}, "run_in": "PBEsol", "by_quantity": ["bulk modulus: PBEsol, Reuss's bound at 300 K, on the crystal relaxed again in that", "Grüneisen parameter: PBEsol, quasi-harmonic to first order, at 300 K, on the crystal relaxed again in that", "heat capacity: PBEsol, quasi-harmonic to first order, at constant pressure, with the electrons' part, if any, at 300 K, on the crystal relaxed again in that", "linear thermal expansion: PBEsol, quasi-harmonic to first order, at 300 K, on the crystal relaxed again in that; a mean over directions", "mean linear thermal expansion: PBEsol, quasi-harmonic to first order, on the crystal relaxed again in that; a mean over directions"], "in_general": "Phonons at a few wavevectors are calculated with the crystal pulled and pushed, after relaxing it in the chosen functional. Grüneisen's relation gives the expansion, at the volume of 0 K. Further anharmonicity and magnetic disorder are left out. For 50 simple crystals at 300 K, PBEsol and r²SCAN were typically 5–10% off measurement, and one time in ten a quarter off (Adachi, 2009; Corruccini and Gniewek, 1961; others). The DFT code gives the forces and stresses. Our own scripts take the compliance and the phonons by finite differences, and sum over the modes. Learned potentials, on structures that they relaxed, usually guide the choice of wavevectors and swelling.", "caveats": ["Learned potentials only chose its wavevectors and screened its stability.", "This first-order formula was chosen here over the full quasi-harmonic one because it matched measured expansions better, and this crystal may have been among those compared.", "Our PAW files hold the 4f electrons of Tb in the core, as those of a trivalent ion, so its 4f moments and levels are left out unless a method treats that shell by name."]}, "values": {"mean_linear_thermal_expansion_at_300_K_by_PBEsol_in_10⁻⁶/K": 4.1, "mean_linear_thermal_expansion_from_300_to_1000_K_by_PBEsol_in_10⁻⁶/K": 5.2, "mean_Grüneisen_parameter_at_300_K_by_PBEsol": 0.75, "thermal_pressure_coefficient_at_300_K_by_PBEsol_in_MPa/K": 1.74, "Reuss_bulk_modulus_at_300_K_by_PBEsol_in_GPa": "139.3 (and 145.8 at 0 K without vibrations)", "heat_capacity_at_constant_pressure_at_300_K_by_PBEsol_in_J/(K·mol_of_atoms)": 16.9, "volume_at_300_K_with_vibrations_by_PBEsol_in_Å³_per_atom": "12.1 (and 12.01 without them)", "mean_linear_thermal_expansion_at_300_K_in_the_full_quasi-harmonic_approximation_by_PBEsol_in_10⁻⁶/K": 4.2, "share_of_the_positive_part_of_the_expansion_at_300_K_that_modes_with_a_negative_Grüneisen_parameter_cancel_by_PBEsol_in_%": 17}, "structure": {"origin_choice": 2, "cell": {"a": 6.926, "c": 6.043}, "sites": [["Tb", "4a", 0, 0.75, 0.125], ["P", "4b", 0, 0.25, 0.375], ["O", "16h", 0, 0.0758, 0.2163]], "relaxed_in": "r²SCAN", "starting_structure": "a measured one from the Crystallography Open Database"}, "notes_on_the_results": {"notes": ["Thermal expansion, quasi-harmonic to first order, in the DFT code with PBEsol, after relaxing the crystal again in that method, to 12.01 Å³ per atom. The phonons are frozen waves at 3 special wavevectors, in supercells of up to 48 atoms, with the crystal pulled and pushed by up to 0.8%. As a check, a set that samples the zone more coarsely (2 special wavevectors, in supercells of up to 24 atoms) gives a mean coefficient of 4.2 × 10⁻⁶/K and a mean Grüneisen parameter of 0.77. Both sets were chosen by the learned potential PET-OMat, which gives 5.2 × 10⁻⁶/K for the mean coefficient, on a structure that the potential relaxed and DFT didn't.", "At 300 K the mean linear coefficient is 4.1 × 10⁻⁶/K. The mean coefficient is 1.7 at 100 K, 3.3 at 200 K, 4.7 at 400 K, 5.0 at 500 K, 5.4 at 700 K, 5.7 at 1000 K and 5.8 at 1300 K, and averages 5.2 from 300 to 1000 K. The modes and the stiffness are kept as at 0 K, so a real crystal's coefficient usually rises further when hot.", "At 300 K the coefficient is the mean Grüneisen parameter, 0.75, times the heat capacity, 2.32 J/(K cm³), over three times the bulk modulus, 141.0 GPa by Reuss's bound, all at the volume that zero-point motion gives at 0 K. The first two multiply to the thermal pressure coefficient, by which the pressure rises at fixed volume: 1.74 MPa/K. The full quasi-harmonic approximation, which lets the crystal soften as it swells and here, as a simplification, takes each frequency as a straight line in the strain, gives 4.2 × 10⁻⁶/K, and in insulators tends to overshoot.", "The lowest third of the modes, at 155 cm⁻¹ on average and with 46% of their kinetic energy on Tb, have a Grüneisen parameter of 0.68, and add 1.8 × 10⁻⁶/K to the mean coefficient. For the middle third (374 cm⁻¹, 84% on O) those are 0.91 and 1.9, and for the highest (861 cm⁻¹, 71% on O) 0.58 and 0.5. In the coarser set of wavevectors the parameters differ from these by up to 0.07, and the frequencies by up to 1%. Modes with a negative Grüneisen parameter cancel 17% of what the rest adds. In the coarser set that share is 16%.", "Zero-point motion changes the static crystal's volume by +0.59%, and warming to 300 K by a further +0.21%, which makes 12.10 Å³ per atom. That takes the bulk modulus from the static crystal's 145.8 GPa to 139.3. The heat capacity at 300 K is 16.9 J/(K·mol of atoms) at constant volume, and 16.9 at constant pressure.", "The calculated modes' frequencies follow, in cm⁻¹ at the volume of 0 K, with each one's Grüneisen parameter under an even pressure in brackets. At q = (1/2, 0, 0), which stands for 50.0% of the zone: 38 (−2.48), 78 (0.87), 126 (1.36), 134 (2.45), 135 (2.92), 139 (1.03), 154 (−2.16), 184 (0.36), 192 (2.21), 196 (0.18), 207 (−0.61), 225 (0.34), 273 (1.25), 284 (1.20), 290 (2.35), 295 (1.88), 310 (0.94), 312 (1.65), 333 (0.30), 370 (0.19), 489 (0.41), 492 (0.10), 514 (0.35), 527 (0.35), 533 (0.29), 549 (0.33), 611 (0.53), 622 (0.53), 949 (0.87), 957 (0.87), 958 (0.85), 990 (0.84), 997 (0.77), 1021 (0.79), 1047 (0.79), 1081 (0.81). At q = (0, 0, 1/2), which stands for 25.0% of the zone: 2 × 78 (1.14), 2 × 116 (−0.13), 143 (−2.92), 162 (1.07), 2 × 176 (0.43), 179 (0.84), 2 × 198 (2.55), 225 (−0.44), 274 (1.00), 2 × 291 (2.35), 304 (0.70), 320 (−0.18), 2 × 331 (1.12), 373 (0.20), 474 (0.41), 494 (0.60), 2 × 499 (0.17), 2 × 539 (0.30), 632 (0.51), 650 (0.52), 956 (0.88), 957 (0.88), 2 × 969 (0.83), 2 × 987 (0.79), 1018 (0.82), 1145 (0.71). At q = (1/2, 1/2, 1/2), which stands for 25.0% of the zone: 2 × 119 (2.05), 2 × 127 (2.46), 2 × 162 (−0.35), 2 × 165 (1.12), 2 × 197 (0.86), 2 × 217 (0.53), 2 × 280 (0.79), 2 × 299 (1.44), 2 × 314 (1.35), 2 × 352 (0.18), 2 × 483 (0.53), 2 × 515 (0.19), 2 × 532 (0.25), 2 × 637 (0.55), 2 × 947 (0.87), 2 × 980 (0.84), 2 × 991 (0.87), 2 × 1083 (0.72). Here q is in the reciprocal axes of the conventional cell.", "In DFT the crystal is stable at the wavevectors that were calculated, near the volume that zero-point motion gives it, and hasn't been tested elsewhere. It is stable throughout the zone in the learned potential PET-OMat, on a structure that the potential relaxed and DFT didn't. Left out are defects, melting and other changes of phase, and any anharmonicity beyond the modes' shift with strain."]}, "run_times": {"this_calculation": ["PBEsol single point, 48 runs: from 3 s (12 atoms, 4×4×4 k-mesh) to 69 s (48 atoms, 16 k-points) on 4 vCPUs, summing to 27 min.", "PBEsol single point, 6 runs (48 atoms, 3×3×3 k-mesh): 13 to 31 s each on 16 vCPUs (AMD EPYC), summing to 2.5 min.", "PBEsol relaxation (12 atoms, 4×4×4 k-mesh, 7 steps): 13 s on 4 vCPUs (AMD EPYC).", "The learned potential PET-OMat, relaxation, and quasi-harmonic phonons in supercells (12-atom unit cell): 41 s on 4 vCPUs (Intel Xeon).", "Together these used 2.6 vCPU-hours."]}}